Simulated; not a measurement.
{"formula": "Ca8Rh4B", "space_group": "Fd-3m", "property": "electric field gradients and quadrupole couplings", "method": {"name": "r²SCAN", "program": "dft", "known_error": "These runs use the DFT code's usual PAW data, as the ground state did."}, "notes": ["The gradients are for atoms at rest. Vzz is the tensor's principal value of largest size. A coupling is the size of eQVzz/h, for the isotope's tabulated quadrupole moment Q (Stone, IAEA, INDC(NDS)-0833, 2021). A site's number counts its element's sites in the structure's order.", "The gradients are those of the magnetic state, whose order, uneven filling of the orbitals or slight distortion can give a site a gradient or an asymmetry that the structure's symmetry forbids. Where it makes a site's atoms differ, the largest is given. An NQR line leaves out the hyperfine field of that order, which would split it."], "caution": "Some of these results are doubtful; see the notes after them.", "values": {"sites": {"Ca1": {"Vzz_1e21_V_per_m2": -3.83, "asymmetry": 0.0, "Vzz_axis": "along ⟨111⟩ (towards a neighbouring B)", "isotope": "43Ca", "quadrupole_coupling_size_MHz": 3.78, "highest_NQR_line_MHz": 0.809}, "Ca2": {"Vzz_1e21_V_per_m2": -2.66, "asymmetry": 0.5, "Vzz_axis": "along ⟨110⟩ (towards a neighbouring Rh)", "isotope": "43Ca", "quadrupole_coupling_size_MHz": 2.62, "highest_NQR_line_MHz": 0.547}, "Rh": {"Vzz_1e21_V_per_m2": -3.11, "asymmetry": 0.0}, "B": {"Vzz_1e21_V_per_m2": 0.0}}}, "structure": {"origin_choice": 2, "cell": {"a": 13.633}, "sites": [["Ca", "16c", 0, 0, 0], ["Ca", "48f", 0.424, 0.125, 0.125], ["Rh", "32e", 0.2123, 0.2123, 0.2123], ["B", "8a", 0.125, 0.125, 0.125]], "relaxed_in": "r²SCAN", "starting_structure": "a guess, made by putting other elements into another crystal's structure, and relaxing or resizing it with learned potentials"}, "ground_state": {"method": "r²SCAN", "program": "dft", "energy_above_hull_meV_per_atom": 46, "magnetic_order": "ferromagnetic", "kind_of_order_is_decided_in_this_method": false}, "notes_on_the_results": {"notes": ["At Rh, a coarser mesh of k-points may change the gradient by up to a quarter, or by 0.04 × 10²¹ V/m² where it is small.", "The remaining notes are on the crystal's structure and ground state.", "The magnetic order is undecided, since a rougher run with opposed spins, which are slight within the atomic spheres, ended near or below parallel spins and wasn't followed up. DFT often gives a metal weak moments that the real one lacks, so this one's may not be real."]}, "run_times": {"this_property": ["r²SCAN single point with electric field gradients (26 atoms, 6×6×6 k-mesh, spin-polarised): 5.3 min on 4 vCPUs (Intel Xeon).", "r²SCAN single point with electric field gradients on a coarser k-mesh as a check (26 atoms, 5×5×5 k-mesh, spin-polarised): 3.4 min on 4 vCPUs (Intel Xeon).", "Together these used 35 vCPU-minutes."]}}